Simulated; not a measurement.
{"formula": "NaHg2GaCl4", "space_group": "P1", "property": "refractive index and optical absorption", "method": {"name": "r²SCAN+rVV10 by independent particles, moved to HSE06's gap, without excitons, local fields, phonons or spin–orbit coupling", "program": "dft", "known_error": "In our tests on 54 crystals with direct gaps over 1.2 eV, it missed the refractive index measured below the gap by 3% on average, while Abbe numbers were about a quarter too high, and absorption near the edge was often only half the measured."}, "notes": ["If p, d or f levels of Hg form a band edge, spin–orbit coupling mixes them, which can brighten a weak or forbidden transition, though not one that parity forbids, and can shrink the spread between polarisations.", "The onsets share the error of HSE06's gap. In our tests on 150 semiconductors to which it gave 1 to 4 eV, HSE06 missed the measured gap by 0.3 eV on average, and was up to about 1 eV too narrow in ionic ones.", "Coordinates of k are in the reciprocal axes of the conventional cell.", "The remaining notes are on the crystal's structure and ground state.", "The gap of a halide in r²SCAN+rVV10 is typically 25 to 35% too narrow, by our tests.", "With spin–orbit coupling a gap in r²SCAN+rVV10 is usually too narrow, so it needn't be nearer the real one than the gap without."], "caution": "Some of these results are doubtful; see the notes after them.", "structure": {"cell": {"a": 6.21, "b": 6.556, "c": 6.572, "alpha": 69.78, "beta": 79.59, "gamma": 62.24}, "sites": [["Na", "1a", 0, 0, 0], ["Hg", "1a", 0.617, 0.4826, 0.715], ["Hg", "1a", 1.0063, 0.6944, 0.7173], ["Ga", "1a", 0.3124, 0.2135, 0.3537], ["Cl", "1a", 0.3469, 0.089, 0.7071], ["Cl", "1a", 0.3368, 0.5572, 0.2354], ["Cl", "1a", 0.607, 0.9367, 0.2238], ["Cl", "1a", 0.9669, 0.2632, 0.263]], "relaxed_in": "r²SCAN+rVV10", "starting_structure": "a calculated one from the Alexandria database"}, "values": {"refractive_index_at_long_wavelengths": 1.99, "electronic_permittivity": 3.97, "refractive_index_at_589_nm": 2.1, "refractive_index_at_589_nm_by_polarisation": {"nearly perpendicular to the ab plane": 1.96, "at 30° from b": 2.03, "at 3° from a": 2.28}, "birefringence_at_long_wavelengths": 0.212, "birefringence_at_589_nm": 0.322, "abbe_number": 11, "onset_of_direct_absorption_at_1_per_μm_eV": 3.21, "onset_above_band_gap_eV": 0.35, "onset_of_direct_absorption_at_10_per_μm_eV": 3.49, "direct_absorption_at_589_nm_per_μm": 0, "efficiency_of_an_ideal_solar_cell_0.5_μm_thick_by_direct_absorption_percent": 2.4}, "ground_state": {"method": "r²SCAN+rVV10", "program": "dft", "energy_above_hull_meV_per_atom": 102, "magnetic_order": "none"}, "notes_on_the_results": {"notes": ["Every transition is moved up by 0.26 eV, which makes the least direct gap 3.15 eV, as in HSE06. The band gap in HSE06 is 2.86 eV, and without phonons nothing is absorbed between the two.", "The transition across r²SCAN+rVV10's least direct gap, at the zone-boundary point k = (0, 0, 0.5), is weak: its Kane energy 2|p|²/m is 0.12 eV, as a mean over polarisations. The first transition at that point whose mean Kane energy is 1 eV or more lies 0.37 eV higher.", "Some polarisation reaches 1 per μm at 3.19 eV, and at 3.80 eV all of them do, a spread of 0.61 eV. The first polarisation lies at 9° from a and the last nearly perpendicular to the ab plane, 90° apart.", "Up to 10 eV, the mean ε₂, smoothed by 0.1 eV, has peaks of 3.3 at 3.8 eV, 3.0 at 5.1 eV, 4.5 at 6.3 eV and 4.4 at 8.5 eV.", "Sunlight (AM1.5G) offers 2.6 mA/cm² above the band gap of 2.86 eV, of which a film 500 nm thick on a mirror, with no reflection at its front, absorbs 1.0 by direct transitions. With only the radiative loss of a perfect absorber with that gap, a film's efficiency would be 2.4%.", "Spin–orbit coupling, which is left out, narrows the least direct gap by 0.11 eV, and may move the onsets by as much."]}, "run_times": {"this_property": ["HSE06 single point with band energies (8 atoms, 48 k-points, bands at 4 k-points): 21 s on 16 vCPUs (Intel Xeon).", "r²SCAN+rVV10 single point with independent-particle optics (8 atoms, 100 k-points, 86 bands, k·p interpolation between the k-points): 1.9 min on 4 vCPUs (Intel Xeon).", "r²SCAN+rVV10 single point with independent-particle optics (8 atoms, 100 k-points, 1 k-point for the optics, 18 empty bands): 83 s on 4 vCPUs (Intel Xeon).", "Together these used 19 vCPU-minutes."]}}